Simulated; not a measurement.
{"formula": "Y2Zr24O51", "space_group": "Pmm2", "property": "spin–orbit splittings at the band edges", "method": {"name": "r²SCAN with spin–orbit coupling", "program": "dft", "known_error": "In our tests on 11 semiconductors with no atom heavier than tellurium, r²SCAN's split-off energies were typically 5% under the measured ones (in Carrier and Wei, arXiv:cond-mat/0403409), while its gaps are usually too narrow, and its spin splittings have had only one test against measurement (Sakano et al., arXiv:1205.3005)."}, "notes": ["The bands, and so the gap, were made self-consistent with spin–orbit coupling, with no atom moved.", "But for a few atoms, the crystal's cell is nearly 13 copies of a smaller one. The smaller cell's bands and phonon branches are folded into this one's zone, so a gap may be direct, or a state or mode lie at Γ, only by that folding.", "Coordinates of k are in the reciprocal axes of the conventional cell.", "The remaining notes are on the crystal's structure and ground state.", "The gap in r²SCAN is typically 20 to 30% too narrow, by our tests."], "values": {"r²SCAN_gap_without_the_coupling_eV": 3.07, "r²SCAN_gap_with_the_coupling_eV": 3.07, "valence_top_at": "zone-boundary point k = (0.5, 0.5, 0)", "conduction_bottom_at": "zone-boundary point k = (0.5, 0.5, 0)", "valence_spin_splitting_meV": 0, "valence_spin_splitting_coefficient_α_eV_Å": "under 0.05", "conduction_spin_splitting_meV": 0, "conduction_spin_splitting_coefficient_α_eV_Å": "under 0.05"}, "structure": {"cell": {"a": 3.601, "b": 3.617, "c": 68.058}, "sites": [["Y", "1a", 0, 0, -0.0007], ["Y", "1d", 0.5, 0.5, 0.0451], ["Zr", "1a", 0, 0, 0.0825], ["Zr", "1a", 0, 0, 0.1591], ["Zr", "1a", 0, 0, 0.2358], ["Zr", "1a", 0, 0, 0.3125], ["Zr", "1a", 0, 0, 0.3893], ["Zr", "1a", 0, 0, 0.466], ["Zr", "1a", 0, 0, 0.5428], ["Zr", "1a", 0, 0, 0.6195], ["Zr", "1a", 0, 0, 0.6962], ["Zr", "1a", 0, 0, 0.7729], ["Zr", "1a", 0, 0, 0.8494], ["Zr", "1a", 0, 0, 0.9253], ["Zr", "1d", 0.5, 0.5, 0.1208], ["Zr", "1d", 0.5, 0.5, 0.1975], ["Zr", "1d", 0.5, 0.5, 0.2742], ["Zr", "1d", 0.5, 0.5, 0.351], ["Zr", "1d", 0.5, 0.5, 0.4277], ["Zr", "1d", 0.5, 0.5, 0.5045], ["Zr", "1d", 0.5, 0.5, 0.5812], ["Zr", "1d", 0.5, 0.5, 0.6579], ["Zr", "1d", 0.5, 0.5, 0.7347], ["Zr", "1d", 0.5, 0.5, 0.8113], ["Zr", "1d", 0.5, 0.5, 0.8875], ["Zr", "1d", 0.5, 0.5, 0.9628], ["O", "1b", 0, 0.5, 0.0228], ["O", "1b", 0, 0.5, 0.0672], ["O", "1b", 0, 0.5, 0.1056], ["O", "1b", 0, 0.5, 0.144], ["O", "1b", 0, 0.5, 0.1824], ["O", "1b", 0, 0.5, 0.2208], ["O", "1b", 0, 0.5, 0.2591], ["O", "1b", 0, 0.5, 0.2975], ["O", "1b", 0, 0.5, 0.3359], ["O", "1b", 0, 0.5, 0.3743], ["O", "1b", 0, 0.5, 0.4126], ["O", "1b", 0, 0.5, 0.451], ["O", "1b", 0, 0.5, 0.4894], ["O", "1b", 0, 0.5, 0.5278], ["O", "1b", 0, 0.5, 0.5661], ["O", "1b", 0, 0.5, 0.6045], ["O", "1b", 0, 0.5, 0.6429], ["O", "1b", 0, 0.5, 0.6812], ["O", "1b", 0, 0.5, 0.7195], ["O", "1b", 0, 0.5, 0.7579], ["O", "1b", 0, 0.5, 0.7961], ["O", "1b", 0, 0.5, 0.8341], ["O", "1b", 0, 0.5, 0.8718], ["O", "1b", 0, 0.5, 0.9089], ["O", "1b", 0, 0.5, 0.9453], ["O", "1b", 0, 0.5, 0.9813], ["O", "1c", 0.5, 0, 0.06], ["O", "1c", 0.5, 0, 0.0978], ["O", "1c", 0.5, 0, 0.136], ["O", "1c", 0.5, 0, 0.1743], ["O", "1c", 0.5, 0, 0.2126], ["O", "1c", 0.5, 0, 0.251], ["O", "1c", 0.5, 0, 0.2893], ["O", "1c", 0.5, 0, 0.3277], ["O", "1c", 0.5, 0, 0.3661], ["O", "1c", 0.5, 0, 0.4044], ["O", "1c", 0.5, 0, 0.4428], ["O", "1c", 0.5, 0, 0.4812], ["O", "1c", 0.5, 0, 0.5195], ["O", "1c", 0.5, 0, 0.5579], ["O", "1c", 0.5, 0, 0.5963], ["O", "1c", 0.5, 0, 0.6347], ["O", "1c", 0.5, 0, 0.673], ["O", "1c", 0.5, 0, 0.7114], ["O", "1c", 0.5, 0, 0.7498], ["O", "1c", 0.5, 0, 0.7882], ["O", "1c", 0.5, 0, 0.8266], ["O", "1c", 0.5, 0, 0.8652], ["O", "1c", 0.5, 0, 0.9038], ["O", "1c", 0.5, 0, 0.9428], ["O", "1c", 0.5, 0, 0.9817]], "relaxed_in": "r²SCAN", "starting_structure": "a calculated one from the Materials Project"}, "ground_state": {"method": "r²SCAN", "program": "dft", "energy_above_hull_meV_per_atom": 55, "magnetic_order": "none"}, "notes_on_the_results": {"notes": ["Without the coupling, neither edge is a threefold level that lies clear of the other bands, so no split-off energy is given.", "Spins at the valence edge: the band's two branches lie within 1 meV of each other. Near the zone-boundary point k = (0.5, 0.5, 0) they have no splitting that is linear in k, or one with a coefficient under 0.05 eV Å.", "Spins at the conduction edge: the band's two branches lie within 1 meV of each other. Near the zone-boundary point k = (0.5, 0.5, 0) they have no splitting that is linear in k, or one with a coefficient under 0.05 eV Å. The fit gives about 0.030, which is too small to be resolved here."]}, "run_times": {"this_property": ["r²SCAN+SOC single point with band energies (77 atoms, 40 k-points, with a search for the band edges over many further k-points): 18 min on 16 vCPUs (AMD EPYC)."]}}